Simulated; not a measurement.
{"title": "Selective deposition: the packing of a layer of BuCHCH₂ [1-hexene] on amorphous SiO₂ with 4.1 OH per nm²", "series": [{"series": "Selective deposition: a layer of BuCHCH₂ [1-hexene] on each surface", "what_changes": "the surface"}, {"series": "Selective deposition: a layer of each inhibitor on amorphous SiO₂ with 4.1 OH per nm²", "what_changes": "the inhibitor"}], "layer": "a layer of C₆H₁₃ from BuCHCH₂, held by C–O bonds, in place of some of the face's H", "equation": "BuCHCH₂ + H* → C₆H₁₃*", "notation": "A star marks what is bound to the surface.", "method": {"slab": "The slab was cut from a glass that the learned potential PET-MAD-S 1.6 quenched from the melt, and that r²SCAN+rVV10 relaxed to zero stress. Its lower part is held, and the cut bonds there are capped with H or OH. That potential chose which silanols to condense, and annealed the top, and r²SCAN+rVV10 then chose among several forms. For this record DFT relaxed all but the 34 held atoms of the slab's 101 (Si₂₉H₁₂O₆₀), in a periodic cell of 12.05 by 12.04 Å at 91° (1.45 nm²) that is 30 Å high.", "dft": "Plane-wave PAW DFT, with a cutoff of 540 eV (around which the plane waves fade out), the Γ point alone, Gaussian smearing of 0.01 eV and a dipole correction. Each gas is one molecule in a box, at the same cutoff. Structures were converged on r²SCAN+rVV10's own forces, nearly always to 0.04 eV/Å, and to 0.1 unless a doubt says otherwise, by our optimiser, in which a learned potential only chooses the next point. Each energy is then a single point with a search for lower electronic states, magnetic ones included. The values in HSE06-D3(BJ), optB88-vdW, rev-vdW-DF2 and ωB97M-V are such single points on r²SCAN+rVV10's structures, and not those methods' own minima or saddles.", "form": "Its form is the product of a first reaction on the clean face: addition of the face's O–H across its C=C bond.", "search": "Molecules were added one at a time, from 477 starts in all, which the potential PET-MAD (PET-MAD-S 1.6, learned from r²SCAN without spin), with D3(BJ) added, relaxed and ranked. In that search each took the lowest site that was left, and the earlier ones kept theirs, though DFT may have preferred other sites at each coverage. The best were also annealed from 450 K with a second learned potential. At each listed coverage DFT took a few steps from the best few of each search, and relaxed the lowest. A lower packing may exist.", "warnings": "The optimiser's points go through the program's interface for dynamics, which can warn of a trajectory's energy whenever the search jumps to an unrelated structure. A real change of electronic state at a given structure shows against its single point, and is then listed as a doubt."}, "known_errors": ["This method's transition states missed our check against measurements: r²SCAN+rVV10 put 18 of 19, mostly of small molecules on silicon and metals, lower against the gas than experiments do, and was off by 0.38 eV on average (76% of their mean size, or 3.7 decades in a rate at 250 °C), and rev-vdW-DF2 by 0.30 eV (59%). A second check judged r²SCAN+rVV10's mean errors by pass marks that we fixed beforehand. Its measurements are mostly of small molecules, and its desorptions mostly of weakly bound ones, near 200 K. The 55 free-energy barriers to desorption from metals were 22% off, mostly too high, which passes, but is no better than guessing one value for all (rev-vdW-DF2 was 30% off, mostly too low, and misses). Without Au and Ag r²SCAN+rVV10's error is 32%, which would miss. The 31 on bare oxides and graphite were 18% off, which passes (rev-vdW-DF2 was 29% off, and misses). The 20 prefactors of desorption were 1.5 decades off, mostly too high, which only just passes, but is no better than guessing one value for all. The 16 free-energy barriers to a first reaction on metals were 26% off, mostly too low, which misses (rev-vdW-DF2 was 26% off, mostly too low, and misses). The 14 free-energy barriers to a layer's decomposition on metals were 51% off, mostly too high, which misses, and is no better than guessing one value for all (rev-vdW-DF2 was 50% off, and misses). The worst was four times too high, in a perfect layer that left its fragments no free site, and 3 more layers gave no value. The 10 chances that a precursor reacts at a collision were 4.2 decades off, too high in 8, which misses, and is no better than guessing one value for all (rev-vdW-DF2 was 4.0 decades off, too high in 8, and misses). About half of those references are our estimates from the dose that saturates a face, whereas the calculation is for its best site. The 12 chances that H₂ or CH₄ reacts at a collision with a metal were 1.6 decades off, too high in 12, which passes (rev-vdW-DF2 was 1.0 decades off, too high in 10, and passes). The 43 full layers' densities were 27% off, which misses. On metals the outcome was right for 42 of 43 molecules that react on heating, and 18 of 27 that leave whole, which misses. Another 5 of its slowest cases hadn't ended. No rate was checked for a precursor of Mo, Ru or Hf, on a native oxide, or for any precursor on a layer.", "Of 30 random early layers that were searched again, twice as hard and from another seed, 28 (nine on conductors) were compared in r²SCAN+rVV10, as the other two had since been given another form. The full layer's count changed in 10 (36%), by one molecule in seven and by two in three, so its density is rough. At the same coverage the mean energy of adding moved by 0.05 eV on average (4% of its mean size), either way. The first molecule's moved by over 0.1 eV in five, and by 0.69 eV (32%) at most.", "This is one patch of 1.5 nm² of one glass, whose sites differ from each other and from other patches'. It has strained small rings, and hollows about 5 Å deep.", "Every molecule takes one form, that of the first on the clean face, and counts only if it lies about as close to the face as that. Later reactions, such as further bonds to the face or cross-links, are left out, as are the barriers to adding each molecule. The cell holds a whole number of molecules, so the density comes in steps of 0.69 per nm². A real layer has disorder and gaps that so small a cell can't show.", "Energies are electronic ones, extrapolated to no smearing, with no zero-point, thermal or entropy terms and no spin–orbit coupling. They hold for this slab and coverage, and the slab's size wasn't varied for this case.", "These are calculated steps on ideal slabs, and no forecast of whether or where a film grows, even where the methods agree. A rule that we built on such steps called 22 of 50 published cases of selective deposition rightly (44%), where always saying “no selectivity” gets 25.", "The SiO₂ slab isn't in its lowest form. The values here count from the slab as it was prepared, unless they say otherwise."], "coverages": {"about": "An energy of adding is the equation's, for each molecule that was added since the row before, and is negative where that is favourable. Heights are those of each molecule's top atom above the clean face's four highest heavy atoms. The hidden share and the widest opening (a circle's diameter) are of the molecules' van der Waals spheres, seen from straight above. The spacing is the mean distance to the nearest molecule's foot. Charges are Bader's, for each molecule's largest fragment. All but the energies are r²SCAN+rVV10's.", "in_order": [{"molecules": 0, "per_nm2": 0.0, "protons_on_the_face": {"O–H": 6}, "dipole_e_Å": -0.49, "levels_from_the_vacuum_eV": {"highest_filled": -8.16, "lowest_empty": -1.93}}, {"molecules": 1, "per_nm2": 0.7, "energy_of_adding_eV": {"r²SCAN+rVV10": -1.29, "rev-vdW-DF2": -1.2, "optB88-vdW": -1.4, "HSE06-D3(BJ)": -1.37, "ωB97M-V": -1.3}, "bonds_to_the_face": {"C–O": {"for_each_molecule": 1.0, "mean_Å": 1.44}}, "heights_Å": [2.1], "spacing_Å": 12.0, "hidden_share": 0.26, "widest_opening_Å": 7.7, "charge_e": 0.62, "protons_on_the_face": {"O–H": 5}, "dipole_e_Å": -0.49, "levels_from_the_vacuum_eV": {"highest_filled": -7.58, "lowest_empty": -1.9}}, {"molecules": 2, "per_nm2": 1.4, "bonds_to_the_face": {"C–O": {"for_each_molecule": 1.0, "mean_Å": 1.45}}, "heights_Å": [3.2, 3.4], "spacing_Å": 5.9, "hidden_share": 0.53, "widest_opening_Å": 4.4, "charge_e": 0.63, "protons_on_the_face": {"O–H": 4}, "dipole_e_Å": -0.16, "levels_from_the_vacuum_eV": {"highest_filled": -7.18, "lowest_empty": -1.47}}, {"molecules": 3, "per_nm2": 2.1, "bonds_to_the_face": {"C–O": {"for_each_molecule": 1.0, "mean_Å": 1.45}}, "heights_Å": [3.5, 3.6, 4.5], "spacing_Å": 4.8, "hidden_share": 0.72, "widest_opening_Å": 3.6, "charge_e": 0.61, "protons_on_the_face": {"O–H": 3}, "dipole_e_Å": -0.01, "levels_from_the_vacuum_eV": {"highest_filled": -7.0, "lowest_empty": -1.26}}, {"molecules": 4, "per_nm2": 2.8, "bonds_to_the_face": {"C–O": {"for_each_molecule": 1.0, "mean_Å": 1.45}}, "heights_Å": [3.4, 3.6, 4.2, 5.4], "spacing_Å": 4.8, "hidden_share": 0.88, "widest_opening_Å": 2.5, "charge_e": 0.61, "protons_on_the_face": {"O–H": 2}, "dipole_e_Å": 0.13, "levels_from_the_vacuum_eV": {"highest_filled": -6.86, "lowest_empty": -1.09}}, {"molecules": 5, "per_nm2": 3.4, "is": "the full layer", "bonds_to_the_face": {"C–O": {"for_each_molecule": 1.0, "mean_Å": 1.44}}, "heights_Å": [3.4, 4.2, 5.6, 6.1, 6.1], "spacing_Å": 4.0, "hidden_share": 0.95, "widest_opening_Å": 1.4, "charge_e": 0.61, "protons_on_the_face": {"O–H": 1}, "dipole_e_Å": 0.37, "levels_from_the_vacuum_eV": {"highest_filled": -6.47, "lowest_empty": -0.82}}, {"molecules": 6, "per_nm2": 4.1, "is": "one more than the full layer", "bonds_to_the_face": {"C–O": {"for_each_molecule": 1.0, "mean_Å": 1.45}}, "heights_Å": [4.0, 6.0, 6.2, 6.4, 6.5, 6.8], "spacing_Å": 4.0, "hidden_share": 0.96, "widest_opening_Å": 0.9, "charge_e": 0.6, "dipole_e_Å": 0.32, "levels_from_the_vacuum_eV": {"highest_filled": -6.38, "lowest_empty": -0.84}}]}, "full_layer": {"criterion": "By our own criterion the layer is full once further molecules would each gain over 0.6 eV less than the first, on average. That includes 0.1 eV, as its first molecule lies deeper than in the separate calculation on the clean face. The rest is the least limit that we use.", "molecules": 5, "per_nm2": 3.4, "count_by_each_method_among_the_listed_coverages": {"r²SCAN+rVV10": 5, "rev-vdW-DF2": 5, "optB88-vdW": 5, "HSE06-D3(BJ)": 5, "ωB97M-V": 5}}, "values": [{"quantity": "the energy of adding the first molecule", "eV": {"r²SCAN+rVV10": -1.29, "rev-vdW-DF2": -1.2, "optB88-vdW": -1.4, "HSE06-D3(BJ)": -1.37, "ωB97M-V": -1.3}, "agreement": "The slab's 5 methods with dispersion agree on the sign, and span 0.20 eV, or 16% of r²SCAN+rVV10's value."}, {"quantity": "the mean energy of adding a molecule, up to the full layer", "eV": {"r²SCAN+rVV10": -1.08, "rev-vdW-DF2": -0.97, "optB88-vdW": -1.18, "HSE06-D3(BJ)": -1.11, "ωB97M-V": -1.12}, "agreement": "The slab's 5 methods with dispersion agree on the sign, and span 0.21 eV, or 19% of r²SCAN+rVV10's value."}], "structure": {"about": "The full layer as r²SCAN+rVV10 relaxed it, in Å, without the hydrogens on carbon. The vacuum lies along +z.", "cell_in_the_plane": [[12.05, 0.0], [-0.18, 12.04]], "molecules": ["C 13.40 0.32 16.49; C 11.94 -0.11 16.49; C 11.37 -0.29 17.89; C 12.00 -1.45 18.64; C 11.28 -1.79 19.95; C 11.32 -0.66 20.97", "C 8.00 1.87 18.05; C 6.97 2.82 17.46; C 5.53 2.39 17.72; C 5.09 2.52 19.17; C 3.66 2.04 19.39; C 3.20 2.14 20.83", "C 13.64 4.13 16.14; C 12.48 4.89 16.75; C 11.77 4.10 17.85; C 10.46 4.73 18.31; C 10.55 6.17 18.78; C 9.20 6.70 19.26", "C 5.20 5.41 14.60; C 5.96 5.80 15.85; C 5.41 7.04 16.52; C 3.99 6.88 17.06; C 3.59 8.02 17.99; C 2.20 7.85 18.58", "C 8.67 9.26 16.37; C 7.71 10.43 16.28; C 6.62 10.42 17.34; C 7.16 10.36 18.77; C 6.12 10.73 19.81; C 6.68 10.70 21.23"], "atoms_of_the_face_that_they_are_bonded_to": "O 7.14 10.40 14.95; O 11.17 0.90 15.82; O 7.36 6.05 15.61; O 7.18 2.98 16.06; O 11.51 5.15 15.72"}, "notes_on_the_results": {"doubts": ["By r²SCAN+rVV10 this form wouldn't be taken up in 100 s at 100 Pa and then stay for a second, between 100 and 300 °C, so the layer may not form."]}, "run_times": ["search for a layer's packing with the learned potential PET-MAD and D3(BJ), 6 runs (120 to 215 atoms): 456 to 970 s each on 32 vCPUs (AMD EPYC).", "r²SCAN+rVV10 relaxation, with the learned potential PET-MAD choosing the steps, 3 runs (101 to 173 atoms): 21 to 147 s each on 16 vCPUs (AMD EPYC, Intel Xeon).", "r²SCAN+rVV10 single point, with a search for lower electronic states, 9 runs (101 to 209 atoms): 41 to 225 s each on 16 vCPUs (AMD EPYC, Intel Xeon).", "anneals by molecular dynamics, and relaxations with a learned potential, and not DFT, 6 runs (119 to 209 atoms): 133 to 253 s each on one shared H100.", "r²SCAN+rVV10 start of a relaxation, with the learned potential PET-MAD choosing the steps, 30 runs (119 to 209 atoms): 32 to 205 s each on 16 vCPUs (AMD EPYC, Intel Xeon).", "r²SCAN+rVV10 relaxation of a molecule in the DFT code, with the learned potential PET-MAD choosing the steps (18 atoms): 25 s on 8 vCPUs (AMD EPYC).", "r²SCAN+rVV10 single point of a molecule in the DFT code, with a search for lower electronic states (18 atoms): 70 s on 8 vCPUs (Intel Xeon).", "search for a layer's weakest molecule with the learned potential PET-MAD and D3(BJ) (196 atoms): 187 s on 16 vCPUs (AMD EPYC).", "rev-vdW-DF2 single point, with a search for lower electronic states, 8 runs (101 to 209 atoms): 34 to 139 s each on 16 vCPUs (AMD EPYC, Intel Xeon).", "optB88-vdW single point, with a search for lower electronic states, 8 runs (101 to 209 atoms): 43 to 148 s each on 16 vCPUs (AMD EPYC, Intel Xeon).", "HSE06-D3(BJ) single point, with a search for lower electronic states (101 atoms): 19 s on one H200.", "ωB97M-V single point, with a search for lower electronic states (101 atoms): 29 s on one H200.", "HSE06-D3(BJ) single point, with a search for lower electronic states, 7 runs (119 to 209 atoms): 189 to 682 s each on 16 vCPUs (AMD EPYC, Intel Xeon).", "ωB97M-V single point, with a search for lower electronic states, 7 runs (119 to 209 atoms): 518 to 1,719 s each on 16 vCPUs (AMD EPYC, Intel Xeon).", "rev-vdW-DF2 single point of a molecule in the DFT code, with a search for lower electronic states (18 atoms): 45 s on 8 vCPUs (Intel Xeon).", "optB88-vdW single point of a molecule in the DFT code, with a search for lower electronic states (18 atoms): 45 s on 8 vCPUs (Intel Xeon).", "HSE06-D3(BJ) single point of a molecule in the DFT code, with a search for lower electronic states (18 atoms): 61 s on 8 vCPUs (Intel Xeon).", "ωB97M-V single point of a molecule in the DFT code, with a search for lower electronic states (18 atoms): 176 s on 8 vCPUs (Intel Xeon)."]}